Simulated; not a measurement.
{"formula": "Cs2NpBr6", "space_group": "Fm-3m", "property": "electronic permittivity and Born charges", "method": {"name": "HSE06 perturbation theory, with the ions held, on the structure from r²SCAN+rVV10", "program": "dft", "known_error": "In our tests of HSE06 on 15 magnetic insulators, beside four in which it gave no value or didn't finish, the electronic permittivity was typically 6% from the measured one, and no crystal's mean error was much over 10%, except in two compounds of Eu, whose values were 20 and 51% too high."}, "notes": ["The values leave out spin–orbit coupling.", "The remaining notes are on the crystal's structure and ground state.", "A partly filled 5f shell has several states in r²SCAN, and a calculation can end in one that is up to 0.1 eV per atom above the lowest, with another gap and another ranking of the magnetic orders. An order of the 5f electrons can distort a crystal far more here than it really does: in our tests it strained a cubic one by 3.5%.", "The ground state's moments on neptunium are the spins alone, without the orbital moments that spin–orbit coupling brings. The real moments on neptunium, and their order, may be quite different, or they may vanish.", "r²SCAN puts the filled 5f levels of neptunium too high and the empty ones too low, so the real gap may be much wider than r²SCAN's, as it was by 1.5 to 2 eV in our tests of three dioxides.", "r²SCAN+rVV10 can choose the wrong magnetic order, or give one to a crystal that really has none."], "caution": "Some of these results are doubtful; see the notes after them.", "structure": {"cell": {"a": 10.974}, "sites": [["Cs", "8c", 0.25, 0.25, 0.25], ["Np", "4a", 0, 0, 0], ["Br", "24e", 0.2512, 0, 0]], "relaxed_in": "r²SCAN+rVV10", "starting_structure": "a calculated one from the Materials Project"}, "values": {"electronic_permittivity": null, "refractive_index": null, "principal_refractive_indices": null, "birefringence": null, "reflectance_below_the_gap": null, "electronic_polarisability_Å3_per_formula_unit": null, "electronic_permittivity_tensor": null, "born_charges_e": null}, "ground_state": {"method": "r²SCAN+rVV10", "program": "dft", "energy_above_hull_meV_per_atom": 0, "magnetic_order": "antiferromagnetic"}, "notes_on_the_results": {"notes": ["No permittivity is given. In HSE06 this magnet came out with no gap, or almost none. Its states weren't searched in that functional, so that needn't be the lowest.", "The remaining notes are on the crystal's structure and ground state.", "The crystal's relaxation began in space group I4/mmm with 9 atoms in the primitive cell, and ended within 0.03 Å of the higher symmetry of space group Fm-3m.", "The spins lie 7.8 Å or more apart and hardly couple, so they would be paramagnetic at all but the lowest temperatures."]}, "run_times": {"this_property": ["HSE06 single point (18 atoms, 8 k-points, spin-polarised): 3.4 min on 16 vCPUs (AMD EPYC)."]}}